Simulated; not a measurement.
{"formula": "Sr3P6O6N8", "space_group": "P-3", "property": "point defect", "of": {"defect": "O vacancy"}, "method": {"name": "DD-RSH-CAM supercell at one k-point, with the atoms held where r²SCAN left them after a search in PBEsol, and corrected for its size", "program": "VASP 6.6.1, with our DFT code for the band gap and the permittivities, and pydefect 0.10.1 for the correction", "known_error": "Seven anion vacancies' levels were 0.2 eV from measured ones on average."}, "notes": ["Charges from +2 to −2 were calculated, in a supercell of 69 atoms whose images lie 9.5 Å apart. There, at one mean-value k-point, away from Γ, VASP relaxed ten defect structures with PBEsol, and then, with r²SCAN, the best at each charge that the defect held. A relaxation stops, often at its first step in the second functional, once it is predicted to gain under 4 meV more in the first or 8 meV in the second, and that gain is counted. One that runs out of steps may have up to 50 meV left. The size correction (after Kumagai and Oba) uses a static permittivity of 9.9 to 12.9 by axis.", "Only the nearest neighbours are listed, so longer bonds may be left out.", "In our tests on nine oxides of Zn, Cd or main-group metals, DD-RSH-CAM's gap was always wider than the measured one, by 0.7 eV on average. So this gap may be too wide, and levels may lie nearer one edge or both than is given.", "The remaining notes are on the crystal's structure and ground state.", "The gap in r²SCAN is typically 20 to 30% too narrow, by our tests."], "caution": "Some of these results are doubtful; see the notes after them.", "structure": {"cell": {"a": 7.312, "c": 6.031}, "sites": [["Sr", "1a", 0, 0, 0], ["Sr", "2d", "1/3", "2/3", 0.1158], ["P", "6g", 0.176, 0.3982, 0.6104], ["O", "6g", 0.0739, 0.3641, 0.8387], ["N", "2d", "1/3", "2/3", 0.58], ["N", "6g", 0.0275, 0.3302, 0.3942]], "relaxed_in": "r²SCAN", "starting_structure": "a measured one from the Crystallography Open Database"}, "values": {"host_band_gap_eV": 7.37, "stable_charges": null, "transition_levels": [{"charges": "+2/+1", "above_valence_band_eV": 1.53, "below_conduction_band_eV": 5.84}, {"charges": "+1/0", "above_valence_band_eV": 2.05, "below_conduction_band_eV": 5.32}, {"charges": "0/-2", "above_valence_band_eV": null, "below_conduction_band_eV": null}]}, "ground_state": {"method": "r²SCAN", "program": "our DFT code", "energy_above_hull_meV_per_atom": 0, "magnetic_order": "none"}, "notes_on_the_results": {"notes": ["VASP then ran DD-RSH-CAM on five of the defect's structures and on the perfect cell, with the atoms held. Those are the states that were stable in r²SCAN or might become so, and the hybrid hasn't tested any other charge. The valence-band top is the perfect cell's highest level, moved by r²SCAN's step from its k-point to the true top, and the gap of 7.4 eV is DD-RSH-CAM's by our DFT code. DD-RSH-CAM's share of exact exchange falls from 100% at short range to 29% at long range, which is the inverse of the crystal's electronic permittivity, and is half way between at 0.3 Å.", "The study in r²SCAN has these doubts. At a charge of −2, but for the move of the conduction-band bottom to HSE06's, electrons are bound hardly more deeply than in the perfect crystal, if at all, and may lie on the host. So that charge isn't counted. With the Fermi level at the conduction-band bottom, N on O's site and a distant vacancy of N together cost 2.8 eV less, so there this vacancy may turn into such a pair. At a charge of +2, the P that has lost its O may regain a fourth bond by sharing an anion from nearby. Two thirds of such vacancies relaxed to that form in our runs, but no starting structure had it, and this one may have missed it. Of eight that missed it and were repeated in a larger supercell, two reached it there, in zircon-type YVO₄ and ScVO₄, and their energies fell by 1.7 and 1.0 eV. So here the energy at +2 may be too high, and a level too low or missing. Whether a charge more negative than 0 is stable isn't known, since that turns on an energy that this method can't give. The hybrid ran only on its structures, so a level beside a charge of −2 isn't settled here either.", "As the Fermi level rises through the gap, the defect's charge seems to go from +2 to +1, then 0, then −2. (+2/+1) lies 1.53 eV above the valence-band top and 5.84 eV below the conduction-band bottom. (+1/0) lies 2.05 eV above the valence-band top and 5.32 eV below the conduction-band bottom. (0/−2) isn't settled, and came out 5.32 eV above the valence-band top and 2.05 eV below the conduction-band bottom. It takes more than one electron at once, but there the charge −1 lies 0.10 eV higher, so near that a negative U isn't shown.", "Counting from the valence-band top, the study from r²SCAN's energies, in HSE06's gap of 6.0 eV, has (+2/+1) at 0.62 eV; (+1/0) at 1.19 eV; (0/−2) at 4.34 eV. That puts (+2/+1) 5.39 eV, (+1/0) 4.82 eV and (0/−2) 1.67 eV below HSE06's conduction-band bottom. Not all of that study's levels are settled.", "At a charge of +2, its nearest P (at first 1.53 Å away) moves about 0.45 Å outwards. At a charge of +1, with one unpaired electron and 89% of the atoms' spin on one P and three N, its nearest P (at first 1.53 Å away) moves about 0.1 Å outwards. At a charge of 0, its nearest P (at first 1.53 Å away) moves about 0.15 Å inwards. At a charge of −2, one P atom nearby moves 1.0 Å, and then has 2 N at 1.70 to 1.78 Å.", "At a charge of 0, DD-RSH-CAM leaves a force of 1.3 eV/Å, net of any in the perfect cell, on an atom, so that state might gain up to some tenths of an eV by relaxing."]}, "run_times": {"this_property": ["Our DFT code, r²SCAN DFPT permittivity and Born charges with their ground state (23 atoms, 4×4×4 k-mesh, further k-points of its own for the field's response): 27 s on 16 vCPUs (AMD EPYC).", "Our DFT code, RPA@r²SCAN dielectric matrix at one q-point with its ground state (23 atoms, 3 k-points, 1,165 empty bands, 150 eV screening cutoff): 29 s on 16 vCPUs (AMD EPYC).", "Our DFT code, DD-RSH-CAM single point (23 atoms, 3×3×3 k-mesh): 40 s on 16 vCPUs (AMD EPYC).", "Our DFT code, DD-RSH-CAM's screened stand-in single point with band energies (23 atoms, 3×3×3 k-mesh, bands at 2 k-points): 73 s on 16 vCPUs (AMD EPYC).", "Our DFT code, r²SCAN single point (23 atoms, 4×4×4 k-mesh): 12 s on 4 vCPUs (AMD EPYC).", "Our DFT code, HSE06 single point with band energies (23 atoms, 3×3×3 k-mesh, bands at 2 k-points): 49 s on 16 vCPUs (AMD EPYC).", "Our DFT code, r²SCAN single point with band energies (23 atoms, 80 k-points, bands at 4 k-points): 10 s on 4 vCPUs (AMD EPYC).", "Our DFT code, r²SCAN DFPT Γ-point phonons, permittivity and Born charges with their ground state (23 atoms, 4×4×4 k-mesh, further k-points of its own for the field's response): 53 s on 16 vCPUs (AMD EPYC).", "pydefect, finite-size charge corrections, 16 runs: 2 to 3 s each on 4 vCPUs, summing to 36 s.", "Its runs, timed or not, include those on the perfect crystal, and the semilocal search for the defect's structures."]}}